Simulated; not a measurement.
{"series": "A molecule breaks one of a surface atom's bonds (the etchant: H₂O₂; the proton's relay: none; the surface: Si(100)-(2×1), with one H on each dimer atom; the site: 1; the atom's end groups at first: (OH); the kind of bond: one to the solid; the earlier steps' gas: H₂O)", "what_changes": "the number of earlier steps on that atom, and where an atom has unlike bonds the one that breaks", "about": "These values are gathered from the members' own records, and the series may have further members that aren't given here. A pair of members is compared in the methods that have both. The methods disagree on it if two put it in opposite orders, each by more than any stated margin, and it's otherwise too close to tell if one is within that margin. Signs are counted likewise. A percentage is null where the mean size is within the margin. Agreement between methods doesn't show that they're right.", "quantities": [{"quantity": "the adsorption energy, in eV", "methods_and_checks": [{"for": ["0, (*Si)₂(*SiH)Si(OH), bond to *SiH (a dimer bond)"], "about": "Plane-wave PAW DFT on slabs in the DFT code, with no zero-point terms. A learned potential proposed the structures, r²SCAN+rVV10 converged them, and any other method is a single point on those. Where 17 saddles from the same search were set against experiments, mostly for small molecules on silicon and metals, r²SCAN+rVV10's energy from the gas was off by 0.38 eV on average (70% of their mean size), and too low in 16. Against seven measured activation energies of eliminations from silanes, halodisilanes and germanes in the gas, r²SCAN+rVV10 with zero-point terms was off by 0.18 eV on average (8%), and missed our mark on the changes between like reactions (0.28 eV off, or about 100% of their mean size). On those molecules ωB97M-V (7%) and CCSD(T) (5%) met our marks. The highest step of one atom's removal didn't predict the measured activation energies of eight whole etches of Si and SiO₂, and missed our mark. Three of those, all by halogens or their atoms, had a stage for which no path to a stable product was found, and the other five were off by 0.8 eV on average (about 80%). RPBE has no dispersion term, so can put a state that dispersion binds, as it does a large adsorbed molecule, far too high. The methods' agreement is therefore also counted without it."}, {"for": ["2, (*Si)Si(OH)₃, bond to *Si (a back bond)"], "about": "Plane-wave PAW DFT on slabs in the DFT code, with no zero-point terms. A learned potential proposed the structures, r²SCAN+rVV10 converged them, and any other method is a single point on those. Where 17 saddles from the same search were set against experiments, mostly for small molecules on silicon and metals, r²SCAN+rVV10's energy from the gas was off by 0.38 eV on average (70% of their mean size), and too low in 16. Against seven measured activation energies of eliminations from silanes, halodisilanes and germanes in the gas, r²SCAN+rVV10 with zero-point terms was off by 0.18 eV on average (8%), and missed our mark on the changes between like reactions (0.28 eV off, or about 100% of their mean size). On those molecules ωB97M-V (7%) and CCSD(T) (5%) met our marks. The highest step of one atom's removal didn't predict the measured activation energies of eight whole etches of Si and SiO₂, and missed our mark. Three of those, all by halogens or their atoms, had a stage for which no path to a stable product was found, and the other five were off by 0.8 eV on average (about 80%). RPBE has no dispersion term, so can put a state that dispersion binds, as it does a large adsorbed molecule, far too high. The methods' agreement is therefore also counted without it. A value “on a cluster” is a hybrid's on the slab, corrected to the named method on a cluster that is cut from it, and so isn't independent of that hybrid's."}], "members": [{"member": "0, (*Si)₂(*SiH)Si(OH), bond to *SiH (a dimer bond)", "note": "Its own record lists a doubt. A search for the etchant's first reaction there has a record of its own.", "r²SCAN+rVV10": -0.5, "HSE06-D3(BJ)": -0.45, "rev-vdW-DF2": -0.46, "RPBE": -0.03, "ωB97M-V": -0.46}, {"member": "2, (*Si)Si(OH)₃, bond to *Si (a back bond)", "note": "Its own record lists a doubt. Earlier steps left its group in a pit, and the value includes the relief of any strain there.", "r²SCAN+rVV10": -0.52, "CCSD(T) on a cluster": -0.46, "HSE06-D3(BJ)": -0.44, "rev-vdW-DF2": -0.47, "RPBE": -0.12, "ωB97M-V": -0.46}], "agreement": {"margin": 0.03, "all methods but RPBE and CCSD(T) on a cluster": {"on_each_member's_sign": {"agree": 2, "disagree": 0}, "on_each_pair's_order": {"agree": 0, "disagree": 0, "too_close_to_tell": 1}}, "all methods": {"on_each_member's_sign": {"agree": 1, "disagree": 0, "too_close_to_tell": 1}, "on_each_pair's_order": {"agree": 0, "disagree": 0, "too_close_to_tell": 1}}, "HSE06-D3(BJ) against r²SCAN+rVV10": {"on_each_member's_sign": {"agree": 2, "disagree": 0}, "on_each_pair's_order": {"agree": 0, "disagree": 0, "too_close_to_tell": 1}, "mean_difference": 0.065, "mean_absolute_difference_as_percent_of_the_mean_size": 12.7, "mean_absolute_difference_in_changes_between_members_as_percent_of_their_mean_size": null}, "rev-vdW-DF2 against r²SCAN+rVV10": {"on_each_member's_sign": {"agree": 2, "disagree": 0}, "on_each_pair's_order": {"agree": 0, "disagree": 0, "too_close_to_tell": 1}, "mean_difference": 0.045, "mean_absolute_difference_as_percent_of_the_mean_size": 8.8, "mean_absolute_difference_in_changes_between_members_as_percent_of_their_mean_size": null}, "ωB97M-V against r²SCAN+rVV10": {"on_each_member's_sign": {"agree": 2, "disagree": 0}, "on_each_pair's_order": {"agree": 0, "disagree": 0, "too_close_to_tell": 1}, "mean_difference": 0.05, "mean_absolute_difference_as_percent_of_the_mean_size": 9.8, "mean_absolute_difference_in_changes_between_members_as_percent_of_their_mean_size": null}, "RPBE against r²SCAN+rVV10": {"on_each_member's_sign": {"agree": 1, "disagree": 0, "too_close_to_tell": 1}, "on_each_pair's_order": {"agree": 0, "disagree": 0, "too_close_to_tell": 1}, "mean_difference": 0.435, "mean_absolute_difference_as_percent_of_the_mean_size": 85.3, "mean_absolute_difference_in_changes_between_members_as_percent_of_their_mean_size": null}}}, {"quantity": "the reaction energy, in eV", "methods_and_checks": [{"for": ["0, (*Si)₂(*SiH)Si(OH), bond to *SiH (a dimer bond)", "1, (*Si)₂Si(OH)₂, bond to *Si (a back bond)"], "about": "Plane-wave PAW DFT on slabs in the DFT code, with no zero-point terms. A learned potential proposed the structures, r²SCAN+rVV10 converged them, and any other method is a single point on those. Where 17 saddles from the same search were set against experiments, mostly for small molecules on silicon and metals, r²SCAN+rVV10's energy from the gas was off by 0.38 eV on average (70% of their mean size), and too low in 16. Against seven measured activation energies of eliminations from silanes, halodisilanes and germanes in the gas, r²SCAN+rVV10 with zero-point terms was off by 0.18 eV on average (8%), and missed our mark on the changes between like reactions (0.28 eV off, or about 100% of their mean size). On those molecules ωB97M-V (7%) and CCSD(T) (5%) met our marks. The highest step of one atom's removal didn't predict the measured activation energies of eight whole etches of Si and SiO₂, and missed our mark. Three of those, all by halogens or their atoms, had a stage for which no path to a stable product was found, and the other five were off by 0.8 eV on average (about 80%). RPBE has no dispersion term, so can put a state that dispersion binds, as it does a large adsorbed molecule, far too high. The methods' agreement is therefore also counted without it."}, {"for": ["2, (*Si)Si(OH)₃, bond to *Si (a back bond)"], "about": "Plane-wave PAW DFT on slabs in the DFT code, with no zero-point terms. A learned potential proposed the structures, r²SCAN+rVV10 converged them, and any other method is a single point on those. Where 17 saddles from the same search were set against experiments, mostly for small molecules on silicon and metals, r²SCAN+rVV10's energy from the gas was off by 0.38 eV on average (70% of their mean size), and too low in 16. Against seven measured activation energies of eliminations from silanes, halodisilanes and germanes in the gas, r²SCAN+rVV10 with zero-point terms was off by 0.18 eV on average (8%), and missed our mark on the changes between like reactions (0.28 eV off, or about 100% of their mean size). On those molecules ωB97M-V (7%) and CCSD(T) (5%) met our marks. The highest step of one atom's removal didn't predict the measured activation energies of eight whole etches of Si and SiO₂, and missed our mark. Three of those, all by halogens or their atoms, had a stage for which no path to a stable product was found, and the other five were off by 0.8 eV on average (about 80%). RPBE has no dispersion term, so can put a state that dispersion binds, as it does a large adsorbed molecule, far too high. The methods' agreement is therefore also counted without it. A value “on a cluster” is a hybrid's on the slab, corrected to the named method on a cluster that is cut from it, and so isn't independent of that hybrid's."}], "members": [{"member": "0, (*Si)₂(*SiH)Si(OH), bond to *SiH (a dimer bond)", "note": "Its own record lists a doubt. A search for the etchant's first reaction there has a record of its own.", "r²SCAN+rVV10": -5.59, "HSE06-D3(BJ)": -5.41, "rev-vdW-DF2": -5.23, "RPBE": -4.44, "ωB97M-V": -5.68}, {"member": "1, (*Si)₂Si(OH)₂, bond to *Si (a back bond)", "note": "Its own record lists a doubt. A search for the etchant's first reaction there has a record of its own.", "r²SCAN+rVV10": -4.99, "HSE06-D3(BJ)": -4.73, "rev-vdW-DF2": -4.6, "RPBE": -3.78, "ωB97M-V": -5.13}, {"member": "2, (*Si)Si(OH)₃, bond to *Si (a back bond)", "note": "Its own record lists a doubt. Earlier steps left its group in a pit, and the value includes the relief of any strain there.", "r²SCAN+rVV10": -5.16, "CCSD(T) on a cluster": -5.21, "HSE06-D3(BJ)": -4.89, "rev-vdW-DF2": -4.84, "RPBE": -5.26, "ωB97M-V": -5.17}], "agreement": {"margin": 0.03, "all methods but RPBE and CCSD(T) on a cluster": {"on_each_member's_sign": {"agree": 3, "disagree": 0}, "on_each_pair's_order": {"agree": 3, "disagree": 0}}, "all methods": {"on_each_member's_sign": {"agree": 3, "disagree": 0}, "on_each_pair's_order": {"agree": 2, "disagree": 1}}, "HSE06-D3(BJ) against r²SCAN+rVV10": {"on_each_member's_sign": {"agree": 3, "disagree": 0}, "on_each_pair's_order": {"agree": 3, "disagree": 0}, "mean_difference": 0.237, "mean_absolute_difference_as_percent_of_the_mean_size": 4.5, "mean_absolute_difference_in_changes_between_members_as_percent_of_their_mean_size": 15.0}, "rev-vdW-DF2 against r²SCAN+rVV10": {"on_each_member's_sign": {"agree": 3, "disagree": 0}, "on_each_pair's_order": {"agree": 3, "disagree": 0}, "mean_difference": 0.357, "mean_absolute_difference_as_percent_of_the_mean_size": 6.8, "mean_absolute_difference_in_changes_between_members_as_percent_of_their_mean_size": 11.7}, "ωB97M-V against r²SCAN+rVV10": {"on_each_member's_sign": {"agree": 3, "disagree": 0}, "on_each_pair's_order": {"agree": 3, "disagree": 0}, "mean_difference": -0.08, "mean_absolute_difference_as_percent_of_the_mean_size": 1.5, "mean_absolute_difference_in_changes_between_members_as_percent_of_their_mean_size": 21.7}, "RPBE against r²SCAN+rVV10": {"on_each_member's_sign": {"agree": 3, "disagree": 0}, "on_each_pair's_order": {"agree": 2, "disagree": 1}, "mean_difference": 0.753, "mean_absolute_difference_as_percent_of_the_mean_size": 15.6, "mean_absolute_difference_in_changes_between_members_as_percent_of_their_mean_size": 218.3}}}]}